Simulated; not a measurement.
{"film": "amorphous InGaZnO₄ of low density (4.75 g/cm³)", "defect": "an oxygen vacancy", "method": "Plane-wave PAW DFT in VASP 6.6.1, with the potentials In_d, Ga_d_GW, Zn, O and H, at 450 eV, in a periodic amorphous cell of about 72 metal atoms, made self-consistent at the one k-point (¼, ¼, ¼). Each run begins with a rough one in PBEsol, which in a charged cell gives a BRMIX warning, as it starts from neutral atoms. Every run is a single point at a structure that r²SCAN relaxed in our DFT code, in a cell that a learned potential had quenched. A defect's structure is a minimum from a search about one site. It needn't be the lowest there, nor its charge the stable one. The cell has one defect for about 100 O, and a uniform background cancels any charge. Its O are matched to the perfect film's by the least movement, which also names any vacant site, and a distance from the defect is from the nearest of that site and its H. r²SCAN and LAK are meta-GGAs, and HSE06 is a screened hybrid. A shift is a core electron's binding energy, as XPS sees it, less its element's mean in the perfect cell. An initial-state shift has no hole, and is that of the depth of r²SCAN's 1s level, for the metals too. A shift with the hole comes from the cost in total energy of taking an electron from one atom's O 1s, In 3d, Ga 2p or Zn 2p shell and out of the cell, while the valence electrons relax, without spin, and the atoms and the other core electrons are held. That cost less the 1s level's depth is set against its mean over eight O, or two atoms of that metal, drawn at random from the perfect cell, and the difference is added to the initial-state shift. A defect's cell is aligned with the perfect one on the levels of the half of the atoms that lie furthest from the defect. The atoms described are any hydroxyl's O, the nearest metal to any H on metal and, where electrons are trapped, the nearby metal or pair of metals whose spheres gain most s electrons in r²SCAN. Beside an H, those must also match the metals that hold the electrons in our DFT code. If that leaves no O or no metal, the most changed one is added, which is that within 4 Å whose 1s level the defect moves most, up or down. In, Ga and Zn count as bonded to O within 2.65, 2.35 and 2.5 Å, and to H within 2.45, 2.2 and 2.25, and H to O within 1.3.", "film's_making": "The film is modelled by 8 cubic, periodic and stoichiometric cells of 168 atoms, with no surface and no hydrogen of their own. A learned potential cooled each from a melt, at 10 K/ps from 1,900 to 700 K, in a swollen box that it then released, which left it less dense, with wider voids. r²SCAN relaxed the cells to zero pressure, though a cube keeps a shear stress of about 1 GPa, and aged them: it put a vacancy (neutral, and +2) or a proton at each O, or a hydride beside each metal atom, relaxed, undid that and relaxed again, and kept any form that was over 0.04 eV lower with no O–O or metal–metal bond. A wider search can still find lower ones. A sputtered or ALD film isn't made so, and its structure may differ.", "known_errors": "An initial-state shift can have the wrong sign beside a defect: in our first 450 or so defects, r²SCAN's hole added 0.4 to 1.0 eV at a hydroxyl, and took 0.3 to 1.0 eV from a metal with trapped electrons, 0.2 ± 0.1 from a hydride's metal and 0.1 ± 0.2 from an O beside a vacancy. Beside a charged defect that was alone, with no free carriers, the shifts would be roughly 0.2 eV higher for each positive charge and lower for each negative one, which can be 100% of them, and that isn't added. The few drawn atoms leave the zero of the shifts with a hole unsure by about 0.04 eV, or 8% of a shift of 0.5 eV. In five defects' cells, a cutoff of 600 eV or four k-points moved r²SCAN's shifts by at most 0.01 eV, or 2% of their mean size. Between gases, such shifts were within about 5% of those of PySCF with all electrons, though each metal had only two or three gases. No larger cell was tried, and no second code has repeated a film.", "lab_check": "Against hydroxyls' measured O 1s shifts in eight crystalline hydroxides and oxyhydroxides, r²SCAN's were 14% (0.16 eV) off on average, mostly too small, which passes our bar of 25%. LAK's and HSE06's were 12% off. In amorphous InGaZnO₄, ZnGa₂O₄ and ZnAl₂O₄, seven separations of O 1s from a metal's line, less the same in that metal's own oxide, were 92% (0.23 eV) off in r²SCAN, which misses that bar, though the sources themselves scatter by 0.1 to 0.3 eV. The shifts of metal–metal bonds in GaSe and InSe had the right sign and were 33% too small, but are too few for a test. No shift at a vacancy or a hydride was checked.", "series": "XPS shifts: oxygen vacancies in amorphous InGaZnO₄ of low density (4.75 g/cm³)", "cell": {"name": "cell 3, site 92", "atoms_with_no_defect": "In24 Ga24 Zn24 O96", "side_Å": 13.65, "film's_density_g/cm³": 4.75}, "charge": "0", "metals_about_the_vacant_site_in_the_perfect_film": "In3", "atoms_within_4_Å_of_the_defect_or_described_below,_by_their_numbers_in_this_cell,_xyz_in_Å": "the vacant site: 0.00 0.00 0.00; In 18: -0.65 1.79 0.34; In 23: -2.01 -0.62 -0.39; In 21: 0.81 -0.59 2.21; O 92: -1.27 -1.10 1.77; O 96: 0.49 1.44 2.16; O 125: 0.36 2.00 -1.71; O 93: 2.69 -1.09 1.49; Ga 32: -1.04 1.38 -2.81; O 97: -1.94 -2.72 -0.27; O 124: -2.22 -0.05 -2.52; O 147: 0.60 -2.83 2.11; Ga 44: -1.17 -3.11 1.39; O 129: -2.37 1.65 2.20; O 130: 2.96 2.20 0.81; Zn 71: -2.28 -0.13 3.06; O 128: -0.26 3.69 1.25", "about_this_form": ["The perfect film here is a lower form of the cell, to which the search for this defect led, though the drawn atoms are the first form's."], "atoms": [{"line": "O 1s of atom 130", "is": "the most changed O within 4 Å", "neighbours_(and_how_many_O_each_metal_has)": "Zn at 2.00 Å (4 O), In at 2.03 Å (6 O), In at 2.09 Å (5 O)", "from_the_defect_Å": 3.78, "in_the_perfect_film": "In at 2.14 Å (5 O), In at 2.16 Å (5 O), In at 2.18 Å (5 O), Zn at 2.29 Å (4 O)", "moved_from_there_Å": 0.3, "initial-state_shift_in_r²SCAN_eV": -0.81, "of_which_the_change_from_the_perfect_film_eV": -1.02, "shift_with_the_hole_eV": {"r²SCAN": -0.93, "LAK": -0.96, "HSE06": -0.97}}, {"line": "In 3d of atom 18", "is": "a metal with a share of the trapped electrons", "neighbours": "O at 2.14, 2.18, 2.29 and 2.54 Å; nearest metal In at 2.86 Å", "from_the_defect_Å": 1.94, "in_the_perfect_film": "O at 2.06, 2.07, 2.14, 2.15 and 2.23 Å; nearest metal In at 3.03 Å", "moved_from_there_Å": 1.32, "s_electrons_gained_in_r²SCAN": 0.16, "initial-state_shift_in_r²SCAN_eV": 0.89, "of_which_the_change_from_the_perfect_film_eV": 0.73, "shift_with_the_hole_eV": {"r²SCAN": 0.32, "LAK": 0.38, "HSE06": 0.29}}, {"line": "In 3d of atom 23", "is": "a metal with a share of the trapped electrons", "neighbours": "O at 2.09, 2.11, 2.22 and 2.33 Å; nearest metal In at 2.86 Å", "from_the_defect_Å": 2.14, "in_the_perfect_film": "O at 2.09, 2.12, 2.13, 2.13 and 2.22 Å; nearest metal Ga at 3.04 Å", "moved_from_there_Å": 0.21, "s_electrons_gained_in_r²SCAN": 0.09, "initial-state_shift_in_r²SCAN_eV": 0.42, "of_which_the_change_from_the_perfect_film_eV": 0.61, "shift_with_the_hole_eV": {"r²SCAN": -0.08, "LAK": -0.11, "HSE06": -0.13}}], "other_atoms_within_4_Å": {"columns": "the atom (and its neighbours), its distance from the defect in Å, its initial-state shift in r²SCAN, and the change in that from the perfect film, in eV", "rows": ["In 21 (5 O, was 6 O) 2.42 0.35 0.68", "O 92 (In2GaZn) 2.44 0.33 0.47", "O 96 (In4) 2.64 0.45 0.54", "O 125 (InGa2) 2.65 0.38 -0.27", "O 93 (In2Zn) 3.26 0.22 0.41", "Ga 32 (4 O) 3.30 0.01 -0.06", "O 97 (In2Ga) 3.35 -0.29 0.28", "O 124 (In3Ga, was In2Ga) 3.36 0.06 0.05", "O 147 (In2Ga2) 3.58 0.38 0.20", "Ga 44 (5 O) 3.60 -0.07 0.25", "O 129 (In2Zn2, was InZn2) 3.63 0.07 0.40", "Zn 71 (4 O, was 3 O) 3.82 0.51 0.23", "O 128 (In3Ga, was In2Ga) 3.90 0.60 0.23"]}, "initial-state_shifts_in_r²SCAN_of_the_cell's_95_O": {"mean_change_from_the_perfect_film_of_the_10_within_4_Å_eV": 0.13, "greatest_eV": {"here": 0.87, "at_the_same_sites_in_the_perfect_film": 0.84}, "number_over_+0.8_eV": {"here": 2, "at_the_same_sites_in_the_perfect_film": 2}}, "mean_seconds_for_one_hole_on_16_vCPUs,_with_the_last_two_starting_from_r²SCAN's_orbitals": {"the start in PBEsol": 350, "r²SCAN": 694, "LAK": 782, "HSE06": 3220}, "run_times": ["r²SCAN ground state, with core levels and field gradients, in VASP, 2 runs (167 to 168 atoms): 525 to 666 s each on 16 vCPUs (AMD EPYC).", "single points with a core hole in r²SCAN, then LAK, then HSE06, in VASP, 3 runs (167 atoms): 4,232 to 5,625 s each on 16 vCPUs (AMD EPYC, Intel Xeon).", "LAK ground state, with core levels and field gradients, in VASP (167 atoms): 937 s on 16 vCPUs (AMD EPYC).", "HSE06 ground state, with core levels and field gradients, in VASP (167 atoms): 2,838 s on 16 vCPUs (Intel Xeon)."]}